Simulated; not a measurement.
{"formula": "CsGa3(SeO3)2F6", "space_group": "P6_3mc", "property": "electric field gradients and quadrupole couplings", "method": {"name": "r²SCAN", "program": "dft", "known_error": "In our tests on 74 crystals, 83 quadrupole couplings of various elements lay typically 10% from the measured ones, and within 25% four times in five, though small ones can be far off."}, "notes": ["The gradients are for atoms at rest. Vzz is the tensor's principal value of largest size. A coupling is the size of eQVzz/h, for the isotope's tabulated quadrupole moment Q (Stone, IAEA, INDC(NDS)-0833, 2021). A site's number counts its element's sites in the structure's order.", "The remaining notes are on the crystal's structure and ground state.", "The gap in r²SCAN is typically 20 to 30% too narrow, by our tests."], "structure": {"cell": {"a": 7.209, "c": 11.925}, "sites": [["Cs", "2b", "1/3", "2/3", 0.0001], ["Ga", "6c", 0.1663, 0.8337, 0.3061], ["Se", "2a", 0, 0, 0.094], ["Se", "2b", "1/3", "2/3", 0.5197], ["O", "6c", 0.1239, 0.8761, 0.1544], ["O", "6c", 0.2094, 0.7906, 0.4602], ["F", "6c", 0.1269, 0.8731, 0.8456], ["F", "6c", 0.4598, 0.5402, 0.2705]], "relaxed_in": "r²SCAN", "starting_structure": "a measured one from the Crystallography Open Database"}, "values": {"sites": {"Cs": {"Vzz_1e21_V_per_m2": 0.91, "asymmetry": 0.0, "isotope": "133Cs", "quadrupole_coupling_size_MHz": 0.076, "highest_NQR_line_MHz": 0.016}, "Ga": {"Vzz_1e21_V_per_m2": -7.68, "asymmetry": 0.0, "Vzz_axis": "towards a neighbouring O", "isotope": "69Ga", "quadrupole_coupling_size_MHz": 31.8, "highest_NQR_line_MHz": 15.9}, "Se1": {"Vzz_1e21_V_per_m2": -40.4, "asymmetry": 0.0}, "Se2": {"Vzz_1e21_V_per_m2": -39.5, "asymmetry": 0.0}, "O1": {"Vzz_1e21_V_per_m2": 14.6, "asymmetry": 0.37, "isotope": "17O", "quadrupole_coupling_size_MHz": 9.05, "highest_NQR_line_MHz": 2.64}, "O2": {"Vzz_1e21_V_per_m2": 14.5, "asymmetry": 0.27, "isotope": "17O", "quadrupole_coupling_size_MHz": 8.96, "highest_NQR_line_MHz": 2.65}, "F1": {"Vzz_1e21_V_per_m2": 11.8, "asymmetry": 0.39}, "F2": {"Vzz_1e21_V_per_m2": 12.1, "asymmetry": 0.24}}}, "ground_state": {"method": "r²SCAN", "program": "dft", "energy_above_hull_meV_per_atom": 0, "magnetic_order": "none"}, "notes_on_the_results": {"notes": ["Among the atoms of Ga, Vzz lies along 6 different directions.", "By Löwdin's projections, Ga's p orbital along the axis of Vzz holds 0.45 electrons, and the two across it 0.36 each on average. These counts move charge from anions to cations, so they compare only between sites with like neighbours, and to about 0.03 electron. In our tests an imbalance of under 0.2 electron followed the gradient poorly."]}, "run_times": {"this_property": ["r²SCAN single point with electric field gradients (36 atoms, 100 k-points): 18 s on 16 vCPUs (AMD EPYC).", "r²SCAN single point (36 atoms, 100 k-points): 23 s on 16 vCPUs (AMD EPYC).", "Together these used 11 vCPU-minutes."]}}